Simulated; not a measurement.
{"formula": "Sc2Cu7", "space_group": "R-3m", "property": "optical response and colour of a metal", "method": {"name": "r²SCAN", "program": "dft", "known_error": "In our tests on 21 metals, its reflectance near 633 nm missed the measured one by 4 percentage points in the median, but by 19 to 28 in copper, TiN and AuAl₂, and in an earlier test by 38 in VN."}, "notes": ["The spectrum is that of independent particles, without local fields or spin–orbit coupling. The free electrons' damping isn't calculated, but taken as 0.1 eV. The transitions between bands are smeared by 0.1 eV, and their lifetimes, which would smooth peaks and dips, are left out.", "A reflectance is a flat surface's at normal incidence, and the colour is that of its mirror reflection in daylight. They and ε are means over polarisations. The film is free-standing and has that mean ε, and the sunlight is AM1.5G. The sphere is far smaller than the wavelength, and a value for a range is a mean over photon energy. The dip is the lowest clear local minimum from 390 to 750 nm, and its place is only rough.", "r²SCAN puts the filled d bands of Cu too high, so any transitions from them begin too low, in a true metal by some tenths of an eV.", "The lowest plasmon is taken as the first energy at which ε₁ rises through zero with an ε₂ under 2, or under 5 if that zero is sharp. The strongest peak of energy loss can lie far higher. Over 8 eV ε₁ often grazes zero, so the plasmon can be many eV wide, and another zero could have counted. Its energy hasn't been tested against measurement."], "structure": {"cell": {"a": 4.893, "c": 36.422}, "sites": [["Sc", "6c", 0, 0, 0.3515], ["Sc", "6c", 0, 0, 0.449], ["Cu", "3a", 0, 0, 0], ["Cu", "6c", 0, 0, 0.1111], ["Cu", "6c", 0, 0, 0.2223], ["Cu", "9d", 0.5, 0, 0.5], ["Cu", "18h", 0.1653, 0.8347, 0.7222]], "relaxed_in": "r²SCAN", "starting_structure": "a calculated one from the Alexandria database"}, "values": {"unscreened_plasma_energy_of_free_electrons_eV": 4.2, "least_unscreened_plasma_energy_over_polarisations_eV": 3.69, "polarisation_of_plasmon_and_onset": "along c", "lowest_plasmon_eV": 12.01, "interband_onset_eV": null, "reflectance_percent": {"450 nm": 46, "550 nm": 55, "633 nm": 59, "650 nm": 61}, "permittivity_at_633_nm": {"ε1": -6.5, "ε2": 11}, "dip_in_reflectance": {"wavelength_nm": 480, "reflectance_percent": 45}, "interband_ε2": {"0.5 eV": 106, "0.75 eV": 46, "1 eV": 30, "1.25 eV": 22, "1.5 eV": 14, "2 eV": 11, "3 eV": 12, "5 eV": 5.9}, "plasmonic_quality_−ε1/ε2_at_633_nm": 0.56, "colour_CIELAB": {"L*": 79, "a*": 2, "b*": 9, "C*": 9}, "sunlight_absorbed_by_an_opaque_piece_percent": 33, "daylight_through_a_10_nm_film_percent": 37, "width_of_hyperbolic_range_eV": 0.0, "absorption_of_a_small_sphere_in_water_um2_per_um3": {"400 to 700 nm": 23, "700 to 1350 nm": 4.5}, "mean_interband_ε2_from_800_to_2500_nm": 37}, "ground_state": {"method": "r²SCAN", "program": "dft", "energy_above_hull_meV_per_atom": 45, "magnetic_order": "none"}, "notes_on_the_results": {"notes": ["The free electrons' plasma energy is 4.20 eV (3.7 across c and 5.1 along c). The plasmon is given for light polarised along c, where the crystal conducts best. That polarisation's ε₁ first rises through zero at 3.28 eV, but with an ε₂ of 10 that is too damped to count as a plasmon. The lowest zero that is sharp, or has little loss, is the plasmon at 12.01 eV.", "For light polarised along c, the ε₂ of the transitions between bands is already over 1 at 0.3 eV, the lowest energy that is looked at, so no onset is given. A clear window, in which it stays under 1 just above the plasmon, is looked for only where the plasmon lies under 5 eV.", "At 633 nm, depending on the polarisation, it reflects 58% across c and 61% along c, a contrast of 3 points.", "The absorption of a small sphere of it in water has no strong, clear peak between 0.5 and 5 eV, but rises to 89 μm² per μm³ by 5 eV. The sphere's plasmon needs ε₁ near −3.5 and a small ε₂.", "From 3.29 eV to 3.48 eV, ε₁ is negative for one polarisation and positive for another. But to count as hyperbolic it has to be larger in size than ε₂ in both, and no such range is 0.05 eV wide. Within that stretch it comes nearest at 3.40 eV, where ε is −2.8 + 11i across c and 0.23 + 11i along c.", "The remaining notes are on the crystal's structure and ground state.", "The crystal lies 45 meV per atom above another structure of this formula, one from our own calculations in space group C2/m."]}, "run_times": {"this_property": ["r²SCAN single point with independent-particle optics (18 atoms, 338 k-points, 169-point k-mesh for the optics, 257 bands, k·p interpolation between the k-points): 95 s on 16 vCPUs (Intel Xeon)."]}}